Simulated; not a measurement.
{"material": "amorphous Ho₀.₉Ga₀.₁O₁.₅ on 3C-SiC", "family": "amorphous insulators on silicon, germanium and other cubic channels", "design": {"channel": "3C-SiC", "host": "Ho", "guest": "Ga", "share": 0.1, "nitrogen": 0}, "what": "one periodic stack of amorphous Ho₀.₉Ga₀.₁O₁.₅ and 3C-SiC(001), with two interfaces", "formula": "Ga3Ho27C60O65Si70", "method": "A stack is periodic, with two abrupt interfaces on 3C-SiC(001), and has no native oxide, interlayer, hydrogen or fixed charge. Both of the channel's faces end in Si. The insulator has just enough extra anions to take the electrons of the faces' cut bonds. The insulator was melted and quenched between the faces by the learned potential PET-MAD, with every mass set to 25 u, under restraints that keep the channel whole, its back bonds free of anions, the anions apart and the film unpolarised. Then r²SCAN relaxed it for up to about eight steps at one k-point, with the channel's inner planes held, and lined up the two sides by the potentials at their atoms. The insulator's edges are medians over 6 cells of the glass alone, which PET-MAD quenched and r²SCAN relaxed. They are from PBE0 with 1/ε∞ of exact exchange, in one snapshot of PET-MAD's zero-point and 300 K vibrations. The channel's edges are HSE06's at r²SCAN's lattice, with the valence edge raised as spin–orbit coupling raises r²SCAN's. The code is our DFT code, but for the channel's lattice and spin–orbit shift and the glass's ε∞, which are VASP's.", "check_against_measurements": {"summary": "This method failed its check, against internal photoemission from one group on 12 channels and photoemission from seven groups on silicon. Between channels, a change in the insulator's conduction edge over the channel's valence edge was 0.68 eV off (root mean square), where 0.5 was allowed and predicting no change gives 0.70. A change of insulator was 0.69 eV off for electrons, against 0.64, and 0.87 for holes, against 0.92. Without silica, both were about twice as far off as predicting no change. Against internal photoemission, the conduction edges of insulators other than silica lay 0.5 eV too low on silicon, on average, and 0.5 eV too high on germanium. Barriers for holes were 0.7 eV too high on average, and Al₂O₃'s and HfO₂'s on silicon 0.9 to 2.3 eV too high. Nine of the alloy channels weren't compared, SiGe among them. The channel's gap, which the barrier for electrons subtracts, is unchecked, as are the density, the permittivity and the bonds.", "properties": {}}, "known_limit": "Where our DFT code holds a lanthanide's 4f shell in the core, it uses pslibrary's PAW files with an added f projector. That projector was set by agreement with VASP, so a repeat in VASP isn't wholly independent.", "caveats": ["The potential feels no long-range field, and it sets where the ions near the interface end up, and so the interface's dipole. Melting eight pairs again in r²SCAN moved their mean barriers by up to 0.7 eV, and the standard errors leave that out.", "A stack has a gap if r²SCAN gives it over 0.3 eV at its one k-point. The others are averaged in, and the mean is unsound if they are the majority.", "The learned potential treated Ho as Y. DFT has Ho with its 4f shell in the core, so the edges leave out any 4f levels.", "By our own rule, a cell is partly crystallised if its cations' strongest Bragg peak is over half a perfect crystal's. Glassy ones have 0.15 to 0.4 of it, and some lie between.", "The hybrid's gaps of these glasses can miss those of real films by about 2 eV either way. Silica's is 9.9 eV against a measured 8.9 (Afanas'ev and Stesmans, 2000)."], "this_stack": {"electron_barrier_ev": 2.863, "hole_barrier_ev": 0.431, "r2scan_gap_at_one_k_point_ev": 1.912}, "mean_of_all_stacks": {"electron_barrier_ev": 2.491, "hole_barrier_ev": 0.804, "percent_with_a_gap": 100.0}, "partly_crystallised": false, "strongest_bragg_peak_of_the_cations": 0.335, "mean_atom_of_the_channel_faces": {"bonds_to_insulator_anions": 2.0, "bonds_to_insulator_cations": 0.0, "bonds_along_the_face": 0.0, "share_with_under_four_bonds": 0.0}, "largest_force_left_ev_angstrom": 0.052, "quench_ps": 13.8, "structure_from_learned_potential": {"lattice_angstrom": [[8.708, 4.354, 0.0], [-4.354, 8.708, 0.0], [0.0, 0.0, 29.829]], "sites_fractional": [["Si", 0.0243, 0.0189, 0.442], ["Si", 0.3142, 0.102, 0.434], ["Si", 0.169, 0.4003, 0.4453], ["Si", 0.5283, 0.4999, 0.4423], ["Si", 0.386, 0.7933, 0.4343], ["Si", 0.6714, 0.8914, 0.4403], ["Si", 0.5962, 0.2004, 0.4348], ["Si", 0.8837, 0.296, 0.4336], ["Si", 0.8097, 0.6064, 0.4336], ["Si", 0.0998, 0.7024, 0.4357], ["C", 0.2486, 0.258, 0.4048], ["C", 0.3505, 0.9484, 0.399], ["C", 0.4502, 0.6409, 0.4032], ["C", 0.555, 0.3531, 0.4009], ["C", 0.6481, 0.0457, 0.4023], ["C", 0.7479, 0.7553, 0.4015], ["C", 0.8465, 0.4513, 0.3995], ["C", 0.9503, 0.1483, 0.4014], ["C", 0.0471, 0.8577, 0.4041], ["C", 0.1461, 0.5474, 0.4028], ["Si", 0.101, 0.2022, 0.3651], ["Si", 0.198, 0.901, 0.3643], ["Si", 0.2996, 0.5946, 0.3659], ["Si", 0.3993, 0.3052, 0.366], ["Si", 0.5004, 0.9987, 0.3636], ["Si", 0.5982, 0.6984, 0.3648], ["Si", 0.6988, 0.4006, 0.3632], ["Si", 0.7999, 0.0957, 0.3652], ["Si", 0.8988, 0.8052, 0.3655], ["Si", 0.0001, 0.4994, 0.3641], ["C", 0.15, 0.05, 0.3284], ["C", 0.45, 0.15, 0.3284], ["C", 0.35, 0.45, 0.3284], ["C", 0.65, 0.55, 0.3284], ["C", 0.55, 0.85, 0.3284], ["C", 0.85, 0.95, 0.3284], ["C", 0.75, 0.25, 0.3284], ["C", 0.05, 0.35, 0.3284], ["C", 0.95, 0.65, 0.3284], ["C", 0.25, 0.75, 0.3284], ["Si", 0.0, 0.0, 0.2919], ["Si", 0.3, 0.1, 0.2919], ["Si", 0.2, 0.4, 0.2919], ["Si", 0.5, 0.5, 0.2919], ["Si", 0.4, 0.8, 0.2919], ["Si", 0.7, 0.9, 0.2919], ["Si", 0.6, 0.2, 0.2919], ["Si", 0.9, 0.3, 0.2919], ["Si", 0.8, 0.6, 0.2919], ["Si", 0.1, 0.7, 0.2919], ["C", 0.25, 0.25, 0.2554], ["C", 0.35, 0.95, 0.2554], ["C", 0.45, 0.65, 0.2554], ["C", 0.55, 0.35, 0.2554], ["C", 0.65, 0.05, 0.2554], ["C", 0.75, 0.75, 0.2554], ["C", 0.85, 0.45, 0.2554], ["C", 0.95, 0.15, 0.2554], ["C", 0.05, 0.85, 0.2554], ["C", 0.15, 0.55, 0.2554], ["Si", 0.1, 0.2, 0.2189], ["Si", 0.2, 0.9, 0.2189], ["Si", 0.3, 0.6, 0.2189], ["Si", 0.4, 0.3, 0.2189], ["Si", 0.5, 1.0, 0.2189], ["Si", 0.6, 0.7, 0.2189], ["Si", 0.7, 0.4, 0.2189], ["Si", 0.8, 0.1, 0.2189], ["Si", 0.9, 0.8, 0.2189], ["Si", 1.0, 0.5, 0.2189], ["C", 0.15, 0.05, 0.1825], ["C", 0.45, 0.15, 0.1825], ["C", 0.35, 0.45, 0.1825], ["C", 0.65, 0.55, 0.1825], ["C", 0.55, 0.85, 0.1825], ["C", 0.85, 0.95, 0.1825], ["C", 0.75, 0.25, 0.1825], ["C", 0.05, 0.35, 0.1825], ["C", 0.95, 0.65, 0.1825], ["C", 0.25, 0.75, 0.1825], ["Si", 0.0, 0.0, 0.146], ["Si", 0.3, 0.1, 0.146], ["Si", 0.2, 0.4, 0.146], ["Si", 0.5, 0.5, 0.146], ["Si", 0.4, 0.8, 0.146], ["Si", 0.7, 0.9, 0.146], ["Si", 0.6, 0.2, 0.146], ["Si", 0.9, 0.3, 0.146], ["Si", 0.8, 0.6, 0.146], ["Si", 0.1, 0.7, 0.146], ["C", 0.25, 0.25, 0.1095], ["C", 0.35, 0.95, 0.1095], ["C", 0.45, 0.65, 0.1095], ["C", 0.55, 0.35, 0.1095], ["C", 0.65, 0.05, 0.1095], ["C", 0.75, 0.75, 0.1095], ["C", 0.85, 0.45, 0.1095], ["C", 0.95, 0.15, 0.1095], ["C", 0.05, 0.85, 0.1095], ["C", 0.15, 0.55, 0.1095], ["Si", 0.1015, 0.1959, 0.0748], ["Si", 0.1962, 0.897, 0.0716], ["Si", 0.2985, 0.5999, 0.0728], ["Si", 0.3999, 0.3006, 0.0745], ["Si", 0.4997, 0.0024, 0.0735], ["Si", 0.6024, 0.7043, 0.0725], ["Si", 0.6989, 0.4045, 0.0751], ["Si", 0.7997, 0.0996, 0.0728], ["Si", 0.8998, 0.7994, 0.0694], ["Si", 0.0007, 0.4992, 0.0733], ["C", 0.1486, 0.0503, 0.0369], ["C", 0.4482, 0.1531, 0.0374], ["C", 0.3526, 0.4488, 0.0375], ["C", 0.6504, 0.5519, 0.0369], ["C", 0.5512, 0.8563, 0.0347], ["C", 0.8487, 0.9531, 0.0302], ["C", 0.7477, 0.2569, 0.0396], ["C", 0.0536, 0.3439, 0.0393], ["C", 0.9498, 0.6433, 0.033], ["C", 0.2442, 0.7447, 0.0326], ["Si", 0.0032, 0.0236, 0.9952], ["Si", 0.2999, 0.0938, 0.0014], ["Si", 0.207, 0.3795, 0.0038], ["Si", 0.4992, 0.5078, 0.0022], ["Si", 0.3986, 0.8024, 0.0013], ["Si", 0.6838, 0.9347, 0.9949], ["Si", 0.5938, 0.2246, 0.0047], ["Si", 0.9012, 0.2988, 0.0059], ["Si", 0.7994, 0.5785, 0.9979], ["Si", 0.1028, 0.6633, 0.9931], ["O", 0.3633, 0.7527, 0.8681], ["O", 0.0114, 0.3708, 0.6682], ["O", 0.1845, 0.0488, 0.464], ["Ho", 0.7599, 0.9798, 0.6447], ["O", 0.1557, 0.7774, 0.778], ["O", 0.9432, 0.3939, 0.8551], ["O", 0.6355, 0.1928, 0.6626], ["Ho", 0.7775, 0.1235, 0.5357], ["O", 0.6537, 0.9429, 0.5765], ["Ho", 0.3587, 0.6715, 0.7995], ["O", 0.0133, 0.3455, 0.463], ["O", 0.1302, 0.74, 0.5501], ["O", 0.658, 0.2912, 0.7564], ["Ho", 0.2354, 0.5025, 0.6633], ["O", 0.638, 0.9094, 0.852], ["O", 0.2093, 0.4519, 0.4948], ["O", 0.9297, 0.0478, 0.5847], ["O", 0.4654, 0.4311, 0.4848], ["O", 0.3096, 0.2893, 0.6919], ["O", 0.1866, 0.0516, 0.8509], ["O", 0.751, 0.6403, 0.9517], ["Ho", 0.0965, 0.204, 0.716], ["O", 0.9149, 0.1105, 0.6835], ["O", 0.9535, 0.6496, 0.4635], ["O", 0.6446, 0.0975, 0.9735], ["O", 0.0482, 0.0674, 0.7723], ["O", 0.4427, 0.5536, 0.699], ["O", 0.3457, 0.9147, 0.5512], ["Ho", 0.9228, 0.5617, 0.9014], ["O", 0.8895, 0.8144, 0.6651], ["O", 0.5485, 0.3642, 0.9753], ["Ga", 0.452, 0.231, 0.6513], ["O", 0.3191, 0.7055, 0.6325], ["O", 0.0759, 0.9644, 0.9527], ["Ho", 0.9233, 0.608, 0.6443], ["Ho", 0.0064, 0.8775, 0.7235], ["O", 0.7449, 0.9071, 0.4876], ["Ho", 0.6265, 0.0733, 0.7858], ["O", 0.9513, 0.3415, 0.7615], ["O", 0.2062, 0.1831, 0.5624], ["O", 0.7352, 0.5286, 0.6742], ["Ga", 0.4768, 0.0275, 0.5752], ["O", 0.7304, 0.6179, 0.8625], ["O", 0.7363, 0.1945, 0.8395], ["O", 0.8332, 0.6244, 0.7721], ["Ho", 0.9981, 0.1747, 0.8329], ["O", 0.8637, 0.4315, 0.9754], ["O", 0.4552, 0.1475, 0.4611], ["O", 0.2543, 0.2395, 0.9756], ["O", 0.4098, 0.0525, 0.6332], ["Ho", 0.1203, 0.9783, 0.5434], ["O", 0.0543, 0.7117, 0.9448], ["Ho", 0.572, 0.7328, 0.898], ["O", 0.4194, 0.1494, 0.7775], ["O", 0.6767, 0.8787, 0.9444], ["Ho", 0.0514, 0.5554, 0.7719], ["O", 0.1615, 0.5103, 0.9741], ["O", 0.2436, 0.7503, 0.4614], ["O", 0.677, 0.5698, 0.4654], ["O", 0.7426, 0.2436, 0.4627], ["O", 0.3564, 0.9496, 0.9746], ["Ho", 0.7951, 0.3135, 0.6989], ["O", 0.9186, 0.9792, 0.8674], ["O", 0.8918, 0.3225, 0.5533], ["Ho", 0.7357, 0.0543, 0.8961], ["Ho", 0.0089, 0.5301, 0.5374], ["O", 0.5411, 0.1859, 0.5494], ["Ga", 0.3102, 0.7334, 0.5702], ["Ho", 0.1316, 0.8663, 0.8886], ["Ho", 0.7525, 0.4284, 0.8099], ["Ho", 0.3672, 0.3407, 0.545], ["O", 0.4811, 0.6473, 0.5614], ["O", 0.2574, 0.4748, 0.7811], ["O", 0.0815, 0.6323, 0.7003], ["Ho", 0.5443, 0.5883, 0.635], ["O", 0.1201, 0.4784, 0.5963], ["O", 0.425, 0.3906, 0.616], ["O", 0.4501, 0.8383, 0.7546], ["O", 0.9574, 0.0323, 0.4907], ["O", 0.8278, 0.6376, 0.5722], ["Ho", 0.6446, 0.7005, 0.733], ["Ho", 0.2638, 0.989, 0.7856], ["O", 0.768, 0.9009, 0.759], ["O", 0.5941, 0.8043, 0.6663], ["Ho", 0.8303, 0.798, 0.8244], ["O", 0.5211, 0.8365, 0.4632], ["Ho", 0.0298, 0.253, 0.6032], ["O", 0.5514, 0.5493, 0.7869], ["O", 0.4534, 0.6554, 0.9733], ["Ho", 0.377, 0.8722, 0.6801], ["O", 0.2003, 0.9869, 0.7067], ["Ho", 0.4375, 0.3706, 0.7522], ["O", 0.0122, 0.7008, 0.8538], ["O", 0.9341, 0.1683, 0.974], ["Ho", 0.6676, 0.7486, 0.5377]]}, "structure_after_r2scan": {"lattice_angstrom": [[8.708, 4.354, 0.0], [-4.354, 8.708, 0.0], [0.0, 0.0, 29.829]], "sites_fractional": [["Si", 0.0252, 0.0181, 0.4429], ["Si", 0.3154, 0.1025, 0.4341], ["Si", 0.1717, 0.4, 0.4458], ["Si", 0.5304, 0.5009, 0.4428], ["Si", 0.3883, 0.794, 0.4344], ["Si", 0.6734, 0.8917, 0.4406], ["Si", 0.5982, 0.2006, 0.4355], ["Si", 0.886, 0.2962, 0.434], ["Si", 0.8115, 0.6064, 0.4341], ["Si", 0.1015, 0.7025, 0.4355], ["C", 0.2496, 0.2579, 0.4047], ["C", 0.3515, 0.9489, 0.3991], ["C", 0.4514, 0.6413, 0.4033], ["C", 0.5563, 0.3534, 0.4014], ["C", 0.6487, 0.0461, 0.4024], ["C", 0.7495, 0.7551, 0.4016], ["C", 0.8476, 0.4512, 0.3998], ["C", 0.9508, 0.1475, 0.4019], ["C", 0.0481, 0.858, 0.4042], ["C", 0.1473, 0.5473, 0.4029], ["Si", 0.1015, 0.2022, 0.3656], ["Si", 0.1988, 0.9015, 0.3647], ["Si", 0.3004, 0.5948, 0.3663], ["Si", 0.4003, 0.3053, 0.3664], ["Si", 0.5011, 0.9989, 0.3639], ["Si", 0.5993, 0.6986, 0.3652], ["Si", 0.6996, 0.4009, 0.3635], ["Si", 0.8004, 0.0957, 0.3656], ["Si", 0.8995, 0.8053, 0.3658], ["Si", 0.0009, 0.4992, 0.3645], ["C", 0.15, 0.05, 0.3284], ["C", 0.45, 0.15, 0.3284], ["C", 0.35, 0.45, 0.3284], ["C", 0.65, 0.55, 0.3284], ["C", 0.55, 0.85, 0.3284], ["C", 0.85, 0.95, 0.3284], ["C", 0.75, 0.25, 0.3284], ["C", 0.05, 0.35, 0.3284], ["C", 0.95, 0.65, 0.3284], ["C", 0.25, 0.75, 0.3284], ["Si", 0.0, 0.0, 0.2919], ["Si", 0.3, 0.1, 0.2919], ["Si", 0.2, 0.4, 0.2919], ["Si", 0.5, 0.5, 0.2919], ["Si", 0.4, 0.8, 0.2919], ["Si", 0.7, 0.9, 0.2919], ["Si", 0.6, 0.2, 0.2919], ["Si", 0.9, 0.3, 0.2919], ["Si", 0.8, 0.6, 0.2919], ["Si", 0.1, 0.7, 0.2919], ["C", 0.25, 0.25, 0.2554], ["C", 0.35, 0.95, 0.2554], ["C", 0.45, 0.65, 0.2554], ["C", 0.55, 0.35, 0.2554], ["C", 0.65, 0.05, 0.2554], ["C", 0.75, 0.75, 0.2554], ["C", 0.85, 0.45, 0.2554], ["C", 0.95, 0.15, 0.2554], ["C", 0.05, 0.85, 0.2554], ["C", 0.15, 0.55, 0.2554], ["Si", 0.1, 0.2, 0.2189], ["Si", 0.2, 0.9, 0.2189], ["Si", 0.3, 0.6, 0.2189], ["Si", 0.4, 0.3, 0.2189], ["Si", 0.5, 1.0, 0.2189], ["Si", 0.6, 0.7, 0.2189], ["Si", 0.7, 0.4, 0.2189], ["Si", 0.8, 0.1, 0.2189], ["Si", 0.9, 0.8, 0.2189], ["Si", 1.0, 0.5, 0.2189], ["C", 0.15, 0.05, 0.1825], ["C", 0.45, 0.15, 0.1825], ["C", 0.35, 0.45, 0.1825], ["C", 0.65, 0.55, 0.1825], ["C", 0.55, 0.85, 0.1825], ["C", 0.85, 0.95, 0.1825], ["C", 0.75, 0.25, 0.1825], ["C", 0.05, 0.35, 0.1825], ["C", 0.95, 0.65, 0.1825], ["C", 0.25, 0.75, 0.1825], ["Si", 0.0, 0.0, 0.146], ["Si", 0.3, 0.1, 0.146], ["Si", 0.2, 0.4, 0.146], ["Si", 0.5, 0.5, 0.146], ["Si", 0.4, 0.8, 0.146], ["Si", 0.7, 0.9, 0.146], ["Si", 0.6, 0.2, 0.146], ["Si", 0.9, 0.3, 0.146], ["Si", 0.8, 0.6, 0.146], ["Si", 0.1, 0.7, 0.146], ["C", 0.25, 0.25, 0.1095], ["C", 0.35, 0.95, 0.1095], ["C", 0.45, 0.65, 0.1095], ["C", 0.55, 0.35, 0.1095], ["C", 0.65, 0.05, 0.1095], ["C", 0.75, 0.75, 0.1095], ["C", 0.85, 0.45, 0.1095], ["C", 0.95, 0.15, 0.1095], ["C", 0.05, 0.85, 0.1095], ["C", 0.15, 0.55, 0.1095], ["Si", 0.1016, 0.1955, 0.0745], ["Si", 0.1966, 0.8964, 0.0714], ["Si", 0.2985, 0.5993, 0.0724], ["Si", 0.4003, 0.2999, 0.0741], ["Si", 0.5001, 0.0016, 0.0731], ["Si", 0.6028, 0.7037, 0.0721], ["Si", 0.6994, 0.4037, 0.0746], ["Si", 0.7998, 0.099, 0.0723], ["Si", 0.8998, 0.7989, 0.069], ["Si", 0.0005, 0.499, 0.0728], ["C", 0.1491, 0.0494, 0.0369], ["C", 0.449, 0.1522, 0.0372], ["C", 0.3525, 0.4479, 0.0376], ["C", 0.6509, 0.5512, 0.0367], ["C", 0.5518, 0.8555, 0.0347], ["C", 0.849, 0.9524, 0.0304], ["C", 0.7481, 0.2559, 0.0394], ["C", 0.0536, 0.3432, 0.0394], ["C", 0.9494, 0.643, 0.0326], ["C", 0.2445, 0.7439, 0.0327], ["Si", 0.0046, 0.0209, 0.9951], ["Si", 0.3002, 0.0933, 0.0014], ["Si", 0.2069, 0.3789, 0.0039], ["Si", 0.4994, 0.5062, 0.0022], ["Si", 0.3992, 0.8011, 0.0012], ["Si", 0.6853, 0.933, 0.9946], ["Si", 0.5948, 0.2223, 0.0041], ["Si", 0.902, 0.2971, 0.0056], ["Si", 0.7994, 0.5768, 0.997], ["Si", 0.1028, 0.663, 0.9929], ["O", 0.3797, 0.7402, 0.8673], ["O", 0.0201, 0.3537, 0.6675], ["O", 0.1864, 0.0494, 0.4642], ["Ho", 0.7746, 0.9746, 0.6461], ["O", 0.1682, 0.7768, 0.7772], ["O", 0.9488, 0.3818, 0.8574], ["O", 0.6519, 0.1913, 0.662], ["Ho", 0.7897, 0.1256, 0.5366], ["O", 0.6715, 0.944, 0.5774], ["Ho", 0.3744, 0.6693, 0.7986], ["O", 0.0167, 0.3445, 0.4628], ["O", 0.1449, 0.7426, 0.5507], ["O", 0.6723, 0.2861, 0.7566], ["Ho", 0.2531, 0.4999, 0.6633], ["O", 0.6529, 0.8985, 0.8524], ["O", 0.2144, 0.4485, 0.4954], ["O", 0.9441, 0.0527, 0.5859], ["O", 0.47, 0.4335, 0.4859], ["O", 0.3254, 0.2886, 0.6922], ["O", 0.1962, 0.0427, 0.8515], ["O", 0.751, 0.6336, 0.95], ["Ho", 0.11, 0.2043, 0.7165], ["O", 0.9227, 0.0962, 0.6902], ["O", 0.9561, 0.6497, 0.4637], ["O", 0.6454, 0.0946, 0.973], ["O", 0.0643, 0.0712, 0.7733], ["O", 0.4592, 0.5476, 0.6982], ["O", 0.356, 0.9187, 0.5526], ["Ho", 0.9288, 0.555, 0.9006], ["O", 0.9051, 0.8106, 0.6662], ["O", 0.5482, 0.3626, 0.9756], ["Ga", 0.4673, 0.2309, 0.6514], ["O", 0.3342, 0.7039, 0.6338], ["O", 0.0751, 0.9606, 0.9524], ["Ho", 0.9379, 0.6046, 0.6453], ["Ho", 0.0123, 0.8896, 0.7246], ["O", 0.7482, 0.9092, 0.4875], ["Ho", 0.6417, 0.0704, 0.7845], ["O", 0.9626, 0.344, 0.7613], ["O", 0.2176, 0.1848, 0.5615], ["O", 0.7494, 0.5259, 0.6745], ["Ga", 0.4929, 0.025, 0.5763], ["O", 0.744, 0.6106, 0.8613], ["O", 0.7545, 0.1793, 0.8378], ["O", 0.8466, 0.6184, 0.772], ["Ho", 0.0084, 0.1661, 0.8347], ["O", 0.8651, 0.4296, 0.9753], ["O", 0.4556, 0.1494, 0.4614], ["O", 0.254, 0.2388, 0.9759], ["O", 0.4263, 0.0505, 0.6345], ["Ho", 0.131, 0.9806, 0.5439], ["O", 0.0554, 0.7094, 0.9442], ["Ho", 0.5853, 0.7251, 0.8971], ["O", 0.4341, 0.1452, 0.7778], ["O", 0.6819, 0.8742, 0.9445], ["Ho", 0.0678, 0.5586, 0.7701], ["O", 0.162, 0.5098, 0.9744], ["O", 0.2452, 0.7508, 0.461], ["O", 0.6793, 0.5707, 0.4657], ["O", 0.7454, 0.2427, 0.4631], ["O", 0.3558, 0.9487, 0.9751], ["Ho", 0.8094, 0.3087, 0.6992], ["O", 0.9304, 0.9674, 0.8671], ["O", 0.9026, 0.3246, 0.5519], ["Ho", 0.7475, 0.0436, 0.8949], ["Ho", 0.0217, 0.5379, 0.5387], ["O", 0.5543, 0.183, 0.5489], ["Ga", 0.3248, 0.7372, 0.5716], ["Ho", 0.1326, 0.8604, 0.8882], ["Ho", 0.7733, 0.4225, 0.808], ["Ho", 0.383, 0.3329, 0.5447], ["O", 0.4998, 0.6572, 0.5635], ["O", 0.2731, 0.4749, 0.7799], ["O", 0.0964, 0.6156, 0.6996], ["Ho", 0.5594, 0.5879, 0.6355], ["O", 0.1221, 0.4852, 0.5988], ["O", 0.4373, 0.3892, 0.6147], ["O", 0.4627, 0.8348, 0.7538], ["O", 0.9632, 0.03, 0.4925], ["O", 0.8436, 0.6408, 0.5728], ["Ho", 0.6598, 0.6947, 0.7326], ["Ho", 0.2753, 0.9868, 0.7857], ["O", 0.7811, 0.8942, 0.7595], ["O", 0.608, 0.8023, 0.6666], ["Ho", 0.8406, 0.7877, 0.8239], ["O", 0.5232, 0.8376, 0.4631], ["Ho", 0.0424, 0.258, 0.6006], ["O", 0.5657, 0.5477, 0.7854], ["O", 0.4541, 0.6539, 0.9739], ["Ho", 0.3907, 0.8718, 0.6812], ["O", 0.2133, 0.9885, 0.7076], ["Ho", 0.4522, 0.3685, 0.7522], ["O", 0.0221, 0.6913, 0.8532], ["O", 0.9366, 0.1662, 0.9743], ["Ho", 0.6843, 0.7512, 0.5389]]}, "definitions": "The barrier for holes is the channel's valence edge less the insulator's, and that for electrons is the insulator's conduction edge less the channel's. By our own rule, the glass's valence edge passes over one filled level for every 20 anions, which in oxides usually puts it 0.2 to 0.7 eV under the highest, and with nitrogen can put it further. Its conduction edge passes over up to as many empty levels that are spread over fewer than ten atoms.", "run_times": ["r²SCAN and HSE06 on the channel's crystal in our DFT code (8 atoms): 9 s on 16 vCPUs (AMD EPYC).", "melt, quench and vibrations of the glass with PET-MAD, 6 runs (100 atoms): 1,534 to 1,810 s each on 4 vCPUs (AMD EPYC).", "r²SCAN relaxation of the glass in our DFT code, 6 runs (100 atoms): 187 to 495 s each on 16 vCPUs (AMD EPYC, Intel Xeon).", "levels of the glass in our DFT code, once with HSE06 and twice with dielectric-dependent PBE0, 6 runs (100 atoms): 275 to 605 s each on 16 vCPUs (AMD EPYC, Intel Xeon).", "melt and quench of the insulator on the channel with PET-MAD, 10 runs (225 atoms): 624 to 1,471 s each on 16 vCPUs (AMD EPYC, Intel Xeon).", "r²SCAN relaxation of the stack in our DFT code, 10 runs (225 atoms): 90 to 294 s each on 16 vCPUs (AMD EPYC, Intel Xeon)."]}